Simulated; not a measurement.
{"formula": "Be(H2PO2)2", "space_group": "P4_12_12", "property": "point defect", "of": {"defect": "Ga on Be's site"}, "method": {"name": "r²SCAN+rVV10 supercell at one k-point, searched from several starting structures in PBEsol, corrected for its size, and set against HSE06's band edges", "program": "VASP 6.6.1, with our DFT code for the band edges and the permittivity, and pydefect 0.10.1 for the correction"}, "notes": ["Charges from +1 to −1 were calculated, in a supercell of 176 atoms whose images lie 10.0 Å apart. There, at one mean-value k-point, away from Γ, VASP relaxed twelve defect structures with PBEsol, and then, with r²SCAN+rVV10, the best at each charge that the defect held. A relaxation stops, often at its first step in the second functional, once it is predicted to gain under 4 meV more in the first or 8 meV in the second, and that gain is counted. One that runs out of steps may have up to 50 meV left. The size correction (after Kumagai and Oba) uses a static permittivity of 3.9 to 4.2 by axis.", "The remaining notes are on the crystal's structure and ground state.", "The gap in r²SCAN+rVV10 is typically 20 to 30% too narrow, by our tests."], "caution": "Some of these results are doubtful; see the notes after them.", "structure": {"cell": {"a": 4.998, "c": 19.024}, "sites": [["Be", "4a", 0.01, 0.01, 0], ["H", "8b", 0.0075, 0.1623, 0.1851], ["H", "8b", 0.018, 0.4378, 0.3543], ["P", "8b", 0.0036, 0.4411, 0.1752], ["O", "8b", 0.0565, 0.2197, 0.9362], ["O", "8b", 0.0617, 0.7113, 0.9715]], "relaxed_in": "r²SCAN+rVV10", "starting_structure": "a measured one from the Crystallography Open Database"}, "values": {"host_band_gap_eV": 7.52, "stable_charges": [1, 0, -1], "transition_levels": [{"charges": "+1/0", "above_valence_band_eV": 4.5, "below_conduction_band_eV": 3.02}, {"charges": "0/-1", "above_valence_band_eV": 4.83, "below_conduction_band_eV": 2.69}], "formation_energy_with_fermi_level_at_valence_band_top_eV": {"+1": -2.25, "0": 2.24, "-1": 7.07}, "formation_energy_with_fermi_level_in_mid_gap_eV": 1.5, "growth_for_these_energies": {"chemical_potentials_from_elements_at_0_K_eV": {"Ga": -1.24, "Be": -3.28}, "in_equilibrium_with": ["the phases into which the crystal would decompose, in its place", "solid PH₃ from our own calculations", "solid BeP₂O₆ from the Materials Project", "solid Be₃(PO₄)₂·2H₂O from the Materials Project", "solid P₁₅H (structure by analogy)", "solid GaHP₂O₇ (structure by analogy)"]}, "unpaired_electrons": {"+1": 0, "0": 1, "-1": 0}, "capture_of_a_carrier": {"charge_before": 0, "captures": "hole", "zero_phonon_line_eV": 4.5, "relaxation_energy_eV": 2.07, "mean_phonon_energy_meV": 55, "huang_rhys_factor": 37.5, "classical_barrier_to_nonradiative_capture_eV": 0.71, "emission_peak_if_radiative_eV": 2.43, "emission_width_at_300_K_eV": 0.9}}, "ground_state": {"method": "r²SCAN+rVV10", "program": "our DFT code", "energy_above_hull_meV_per_atom": 32, "magnetic_order": "none"}, "notes_on_the_results": {"notes": ["Aligned by the mean electrostatic potential, HSE06's valence-band top lies 0.71 eV below r²SCAN+rVV10's, and its conduction-band bottom 0.39 eV above r²SCAN+rVV10's, whose gap is 6.42 eV with the supercell's settings. Unless it is said below, a deep level stays put while those edges move, so its depth changes by that edge's shift.", "At a charge of +1, it has 4 O at 1.83 Å, where Be had 4 O at 1.61 Å. At a charge of 0, with one unpaired electron and 56% of the atoms' spin on one Ga, it has 4 O at 1.92 to 2.04 Å, where Be had 4 O at 1.61 Å, and lies 0.5 Å off the site, and 4 O atoms have moved 0.6 to 0.7 Å off their sites. At a charge of −1, it has 4 O at 2.08 to 2.41 Å, where Be had 4 O at 1.61 Å, and lies 0.8 Å off the site, and 2 O atoms have moved 1.1 Å away from the defect's site.", "By these energies the crystal can't form from H₂ and O₂ at 1000 K and 1 bar (−0.71 eV for H and −1.10 eV for O), so, of the growths that its competing phases allow, the one that needs the least of those gases is taken, whether or not it is the best. These energies put the crystal 32 meV per atom above its competing phases of other formulas, so it is taken as level with them, which narrows the chemical potentials' range or fixes them.", "At a charge of 0 the defect can capture a hole from the valence-band top, which frees 4.50 eV. The atoms then move, by 6.5 amu^½ Å in mass-weighted distance, and give 2.07 eV to phonons, so the emission peaks at 2.43 eV. Of that relaxation, 0.19 eV is the correction for the cell's size, mostly for the ions' polarisation beyond it. The motion and its forces are only those within the cell. By the forces that set off that motion, the phonons' mean energy is 55 meV, and so the Huang–Rhys factor is 38. That makes the band 0.80 eV wide at half its height in the cold, and 0.90 eV at 300 K. The two states' parabolas cross 0.71 eV up, which is the classical barrier to capture without light. Any error in HSE06's gap passes into these energies. Stiff modes rule the phonons' mean energy, so the Huang–Rhys factor is a lower bound. The hole is taken from its band's edge, though by this method it first traps itself in this crystal, by 1.41 eV, which would lower the zero-phonon line by as much. In our tests in GaN, this method's emission peaks were 0.15 to 0.9 eV too low.", "At a charge of −1 at least one starting structure didn't settle, or rearranged the whole cell, and is left out.", "With the Fermi level less than 2.25 eV above the valence-band top, or less than 0.44 eV below the conduction-band bottom, its energy is below zero, so it would form until it had pushed the Fermi level back.", "Only the nearest neighbours are listed, so longer bonds may be left out. HSE06 often makes so wide a gap too narrow, by a few tenths of an eV or, in the widest, by over 2 eV, so levels may lie further from one edge or both than is given, and one just inside the true gap may be missed. The edges' error also passes into the formation energies of charged states, and of those with a shallow or localised carrier.", "The remaining notes are on the crystal's structure and ground state.", "Its volume ends 6% smaller than in the measured structure from which it began. The calculation leaves out thermal and zero-point expansion."], "on_the_method": {"known_error": "Twenty donors' levels were 0.15 eV from measured ones on average, but the seven deeper than 0.1 eV were 0.4 off and the worst 1.4; formation energies were 0.5 eV off for Schottky and Frenkel pairs, nearly all in halides, and a like calculation of neutral oxygen vacancies was 0.8 eV off."}}, "run_times": {"this_property": ["Our DFT code, r²SCAN single point (44 atoms, 32 k-points): 18 s on 4 vCPUs (AMD EPYC).", "Our DFT code, r²SCAN single point (44 atoms, 98 k-points): 16 s on 16 vCPUs (AMD EPYC).", "Our DFT code, r²SCAN single point with band energies (44 atoms, 32 k-points, bands at 26 k-points): 21 s on 16 vCPUs (AMD EPYC).", "Our DFT code, r²SCAN single point with band energies (44 atoms, 32 k-points, bands at 3 k-points): 21 s on 4 vCPUs (AMD EPYC).", "Our DFT code, HSE06 single point (44 atoms, 16 k-points): 65 s on 16 vCPUs (Intel Xeon).", "Our DFT code, r²SCAN single point with band energies (44 atoms, 36 k-points, bands at 4 k-points): 23 s on 4 vCPUs (Intel Xeon).", "Our DFT code, r²SCAN DFPT Γ-point phonons, permittivity and Born charges with their ground state (44 atoms, 32 k-points, further k-points of its own for the field's response): 2.6 min on 16 vCPUs (Intel Xeon).", "pydefect, finite-size charge corrections, 12 runs: 2 to 3 s each on 4 vCPUs, summing to 28 s.", "Its runs, timed or not, include those on the perfect crystal, and any on an element, but not those behind its hull of competing phases."]}}